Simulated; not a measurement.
{"formula": "C8H8N4O2", "space_group": "P-1", "property": "spin–orbit splittings at the band edges", "method": {"name": "r²SCAN with spin–orbit coupling", "program": "dft", "known_error": "In our tests on 11 semiconductors with no atom heavier than tellurium, r²SCAN's split-off energies were typically 5% under the measured ones (in Carrier and Wei, arXiv:cond-mat/0403409), while its gaps are usually too narrow, and its spin splittings have had only one test against measurement (Sakano et al., arXiv:1205.3005)."}, "notes": ["The bands, and so the gap, were made self-consistent with spin–orbit coupling, with no atom moved.", "The crystal has an inversion, which with time reversal keeps every level twofold, so no band's spins are split.", "Coordinates of k are in the reciprocal axes of the conventional cell.", "The remaining notes are on the crystal's structure and ground state.", "In a crystal of molecules, the gap in r²SCAN+rVV10 was typically 35 to 45% narrower than by G₀W₀ in our tests."], "values": {"r²SCAN_gap_without_the_coupling_eV": 3.03, "r²SCAN_gap_with_the_coupling_eV": 3.03, "valence_top_at": "zone-boundary point k = (0.5, −0.5, 0.5)", "conduction_bottom_at": "zone-boundary point k = (0.5, −0.5, 0.5)", "valence_spin_splitting_meV": 0, "valence_spin_splitting_coefficient_α_eV_Å": 0, "conduction_spin_splitting_meV": 0, "conduction_spin_splitting_coefficient_α_eV_Å": 0}, "structure": {"cell": {"a": 6.483, "b": 7, "c": 9.654, "alpha": 105.18, "beta": 101.38, "gamma": 108.43}, "sites": [["C", "2i", 0.0854, 0.0242, 0.2931], ["C", "2i", 0.0634, 0.2667, 0.0024], ["C", "2i", 0.1482, 0.0845, 0.7833], ["C", "2i", 0.1703, 0.8421, 0.0762], ["C", "2i", 0.1565, 0.418, 0.1567], ["C", "2i", 0.1986, 0.6306, 0.3872], ["C", "2i", 0.2202, 0.2269, 0.9294], ["C", "2i", 0.2435, 0.9854, 0.2225], ["H", "2i", 0.0394, 0.2047, 0.4672], ["H", "2i", 0.2251, 0.6361, 0.6828], ["H", "2i", 0.2535, 0.477, 0.78], ["H", "2i", 0.2712, 0.0551, 0.7282], ["H", "2i", 0.2941, 0.8162, 0.0212], ["H", "2i", 0.4012, 0.3091, 0.9888], ["H", "2i", 0.4244, 0.0717, 0.2826], ["H", "2i", 0.4416, 0.2699, 0.5576], ["O", "2i", 0.1641, 0.1692, 0.4348], ["O", "2i", 0.1631, 0.725, 0.5032], ["N", "2i", 0.0397, 0.4829, 0.2528], ["N", "2i", 0.1958, 0.5946, 0.773], ["N", "2i", 0.3772, 0.5172, 0.2246], ["N", "2i", 0.3998, 0.646, 0.3646]], "relaxed_in": "r²SCAN+rVV10", "starting_structure": "a measured one from the Crystallography Open Database"}, "ground_state": {"method": "r²SCAN+rVV10", "program": "dft", "energy_above_hull_meV_per_atom": 235, "magnetic_order": "none"}, "notes_on_the_results": {"notes": ["Without the coupling, neither edge is a threefold level that lies clear of the other bands, so no split-off energy is given.", "The remaining notes are on the crystal's structure and ground state.", "Its volume ends 6% smaller than in the measured structure from which it began. The calculation leaves out thermal and zero-point expansion."]}, "run_times": {"this_property": ["r²SCAN single point, 2 runs (44 atoms): 5 s (36 k-points) and 12 s (120 k-points) on 16 vCPUs (AMD EPYC).", "r²SCAN single point with band energies, 3 runs (44 atoms, 36 k-points): from 8 s (bands at 15 k-points) to 19 s (bands at 114 k-points) on 16 vCPUs (AMD EPYC), summing to 42 s.", "r²SCAN+SOC single point with band energies (44 atoms, 36 k-points, with a search for the band edges over many further k-points): 26 s on 16 vCPUs (Intel Xeon).", "Together these used 23 vCPU-minutes."]}}